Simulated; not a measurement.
{"material": "amorphous SiO₂/largely crystalline HfO₂ with an oxide layer of 75% Yb and 25% Ba", "family": "dipole layers between amorphous silica and largely crystalline hafnia", "design": {"dopant": "Ba", "codopant": "Yb", "share": 75}, "added_cations_1e14_per_cm2": {"Ba": 1.81, "Yb": 5.44}, "method": "Learned potentials made this structure. NEP89 quenched the two films, and PET-MAD relaxed them, and then, with every mass set to 25 u, melted the middle of the stack at 5000 K, held it at 3200 K for 4.5 ps, cooled it to 1400 K in 9 ps and then to 100 K, and relaxed it. r²SCAN in VASP at 420 eV (PAW, Γ point, dipole correction) then relaxed it for up to 12 steps, towards 0.12 eV/Å. Atoms tagged 0 stayed where the potentials put them, and those tagged 2 moved as one body. A threshold shift is the vacuum step of a blank, which is the same stack with a layer of HfO₂, less this stack's. The learned potential is poor for open 4f shells, so it melted Lu in place of Yb, and only the DFT relaxation tells the two apart. There Yb is trivalent, with its 4f electrons held in the core, so their levels are left out of the gap. Our DFT code has no PAW file of Eu, Gd or Yb with 4f in the core, so VASP calculated these cells. The undoped ones are our DFT code's.", "check_against_measurements": "This method missed its check: for six elements, differences between mean shifts were 0.32 V off, where 0.25 was allowed and predicting no change gives 0.44. That supports a large change's direction, and not its size. The other quantities are unchecked. No measured shift was compared for Ba. No measured shift was compared for Yb.", "limits": "There is no silicon channel, gate metal or fixed charge, and the layer was put at the interface by hand. The potentials have no explicit long-range electrostatics. PET-MAD's energies favour large dipoles more than r²SCAN's do, so it probably exaggerates differences between layers. The slab's free faces can set its gap. The melt's height is fixed by an assumed volume for each oxide, which the added thickness mostly repeats.", "note": "This is one small glass. Its step scatters from glass to glass by 0.6 to 1.2 V, depending on the layer, so only the mean of many is a prediction. A state's shares are of its weight inside VASP's PAW spheres, and another division would give other shares.", "zero_of_the_shifts": "The blank only adds HfO₂ to HfO₂, which should shift nothing, yet its vacuum step lies 0.26 ± 0.05 V from that of the stack with no layer, for an unknown cause. So the zero of these shifts is unsure by about that much, and those from the blank were mostly more negative than the measured ones.", "threshold_shift_of_all_cells_V": {"mean": -0.688, "standard_error": 0.084, "cells": 128, "mean_from_the_stack_with_no_layer": -0.423}, "r2SCAN": {"vacuum_step_hafnia_less_silica_eV": -1.489, "slab_gap_eV": 3.187, "highest_filled_state_shares": {"Si": 0.02, "O": 0.97, "Hf": 0.0, "Yb": 0.01, "Ba": 0.0}, "lowest_empty_state_shares": {"Si": 0.0, "O": 0.25, "Hf": 0.75, "Yb": 0.0, "Ba": 0.0}, "threshold_shift_V": 0.097, "largest_force_left_eV_per_angstrom": 0.2, "dopants": {"Ba": {"effective_coordination_number": 5.01, "oxygen_bond_angstrom": 2.68, "share_of_its_oxygens_on_Si": 0.5, "share_of_its_oxygens_on_Hf": 0.5}, "Yb": {"effective_coordination_number": 5.07, "oxygen_bond_angstrom": 2.211, "share_of_its_oxygens_on_Si": 0.39, "share_of_its_oxygens_on_Hf": 0.61}}, "Si_O_Si_bridges": 42, "oxygens_on_one_Si": 12, "O_O_bonds": 0}, "structure_from_the_learned_potentials": {"cell_angstrom": [10.5, 10.5, 29.0], "elements": "Si O O O O O O O O O Si Si O Si O O O O O Si O O Si Si Si O O Si O O O O O Si Si Si Si O O O Si O Si O O Si O Si O O O O O O O Si Si O O Si O Si Si O O Si O O O O O Si Hf Hf O Hf Hf O O O Hf O Hf O O O O O O O O O O O Hf Hf O O O O O O O O O O O Hf O O O Hf O Hf Hf O Hf O O Hf O Hf Hf O O Hf O O Hf O O Hf Hf O Hf O O O Hf O Hf O O Hf O Yb Yb O O O Ba O Yb O Yb Yb O O O Ba O O Yb", "tags": "0100100000001111101000011001101000111101010101101010101100100110000111101112121222122222222111221122211212211212121112121222111221112121111212211111111111111111111", "positions_angstrom": [[1.001, 0.464, 6.138], [1.306, 8.988, 9.462], [0.733, 9.462, 5.512], [10.414, 1.648, 5.797], [0.973, 0.877, 13.041], [9.079, 9.995, 8.475], [3.467, 5.588, 7.35], [7.79, 6.24, 5.15], [2.524, 7.428, 5.525], [0.857, 7.606, 7.463], [3.625, 1.691, 6.602], [9.263, 5.832, 5.733], [8.64, 2.523, 12.77], [2.74, 8.975, 10.286], [6.886, 4.257, 11.977], [6.283, 1.691, 12.152], [8.195, 6.811, 11.079], [1.061, 4.887, 7.7], [3.426, 5.938, 13.747], [0.24, 6.236, 8.093], [2.949, 3.075, 7.088], [9.174, 3.035, 7.83], [0.988, 7.881, 5.861], [9.149, 5.63, 10.449], [2.633, 3.644, 11.01], [4.939, 6.402, 5.202], [7.831, 2.153, 5.772], [1.314, 0.818, 11.496], [10.403, 6.34, 9.654], [4.55, 7.909, 7.282], [4.642, 1.38, 10.25], [6.599, 3.22, 7.83], [0.977, 0.293, 7.744], [2.572, 4.368, 7.963], [7.47, 2.764, 11.708], [0.201, 10.144, 9.017], [1.948, 5.207, 13.562], [7.296, 9.095, 10.356], [10.41, 6.859, 5.14], [5.867, 7.53, 12.129], [3.802, 6.824, 6.317], [7.767, 2.441, 10.119], [9.294, 2.764, 6.206], [8.178, 4.862, 9.39], [5.089, 1.95, 5.934], [6.822, 7.599, 10.827], [2.855, 4.275, 9.541], [7.906, 3.385, 8.807], [1.848, 2.287, 10.984], [3.947, 0.714, 7.835], [2.472, 10.186, 11.334], [9.305, 6.053, 7.357], [0.111, 0.51, 10.402], [6.349, 5.993, 7.312], [2.09, 4.848, 11.947], [4.73, 1.949, 11.769], [7.565, 9.588, 8.806], [6.233, 4.165, 5.375], [0.248, 5.876, 16.288], [6.339, 5.727, 5.705], [6.504, 0.295, 8.58], [4.884, 0.312, 9.066], [10.277, 6.75, 14.949], [2.498, 0.951, 5.69], [7.126, 8.416, 7.787], [6.422, 2.822, 6.243], [9.533, 4.225, 5.48], [9.714, 4.785, 11.648], [5.83, 7.01, 9.629], [3.924, 1.273, 12.958], [4.188, 9.419, 9.573], [5.906, 7.376, 8.017], [4.162, 2.718, 17.714], [9.169, 3.014, 19.653], [9.29, 3.338, 17.721], [8.832, 7.072, 23.431], [5.379, 8.848, 19.673], [1.828, 8.326, 21.847], [1.983, 9.433, 17.792], [1.831, 0.352, 22.041], [3.581, 9.739, 22.33], [5.331, 8.327, 21.849], [7.502, 3.614, 16.324], [0.084, 5.922, 23.854], [3.581, 3.116, 23.802], [8.831, 5.6, 22.045], [0.081, 8.362, 23.803], [5.329, 3.076, 21.845], [7.077, 3.114, 23.801], [7.08, 8.365, 23.806], [3.582, 0.676, 23.855], [3.33, 4.892, 20.256], [6.173, 2.319, 17.855], [3.512, 9.788, 15.09], [3.581, 4.487, 22.33], [0.081, 9.737, 22.333], [6.94, 7.591, 18.966], [3.074, 1.665, 19.144], [0.082, 3.114, 23.8], [7.08, 0.675, 23.86], [1.831, 3.077, 21.845], [3.404, 9.465, 20.207], [10.442, 4.357, 20.197], [3.582, 5.925, 23.858], [5.368, 7.462, 16.116], [8.83, 8.327, 21.849], [5.333, 0.351, 22.041], [0.477, 3.585, 16.259], [2.084, 3.676, 17.538], [5.33, 5.601, 22.042], [0.332, 1.743, 19.579], [7.08, 9.737, 22.335], [9.166, 3.855, 15.19], [1.832, 7.072, 23.429], [6.16, 5.595, 18.948], [9.399, 7.959, 17.885], [8.778, 8.999, 19.462], [8.83, 0.35, 22.046], [7.208, 9.484, 15.831], [5.332, 1.822, 23.429], [5.185, 9.836, 17.911], [8.831, 1.823, 23.43], [5.33, 7.072, 23.431], [7.079, 5.926, 23.855], [0.757, 1.715, 15.794], [3.847, 8.759, 16.66], [8.466, 0.091, 18.311], [0.082, 0.675, 23.856], [1.832, 1.824, 23.428], [1.293, 6.745, 19.068], [4.765, 4.677, 17.72], [2.706, 6.827, 20.26], [7.08, 4.488, 22.33], [0.113, 9.581, 20.157], [0.082, 4.488, 22.33], [8.676, 6.652, 14.702], [7.262, 4.38, 20.084], [7.035, 9.778, 20.282], [1.765, 0.126, 19.415], [1.834, 5.602, 22.038], [0.888, 7.624, 17.284], [3.577, 8.366, 23.8], [8.83, 3.076, 21.846], [6.914, 0.46, 17.177], [0.628, 6.16, 13.686], [2.534, 1.214, 14.63], [4.277, 6.143, 11.747], [7.469, 1.676, 15.731], [6.248, 4.557, 15.127], [4.448, 7.084, 19.273], [5.61, 9.777, 13.603], [3.958, 2.003, 16.004], [4.453, 5.602, 15.747], [4.175, 3.512, 11.591], [8.48, 4.71, 13.321], [7.605, 7.458, 16.499], [7.355, 5.444, 17.428], [1.802, 3.972, 14.584], [0.188, 8.247, 15.408], [9.383, 0.602, 14.423], [3.051, 7.558, 10.968], [2.763, 7.106, 16.566], [1.799, 3.437, 19.613]]}, "structure_after_r2SCAN": {"cell_angstrom": [10.5, 10.5, 29.0], "elements": "Si O O O O O O O O O Si Si O Si O O O O O Si O O Si Si Si O O Si O O O O O Si Si Si Si O O O Si O Si O O Si O Si O O O O O O O Si Si O O Si O Si Si O O Si O O O O O Si Hf Hf O Hf Hf O O O Hf O Hf O O O O O O O O O O O Hf Hf O O O O O O O O O O O Hf O O O Hf O Hf Hf O Hf O O Hf O Hf Hf O O Hf O O Hf O O Hf Hf O Hf O O O Hf O Hf O O Hf O Yb Yb O O O Ba O Yb O Yb Yb O O O Ba O O Yb", "tags": "0100100000001111101000011001101000111101010101101010101100100110000111101112121222122222222111221122211212211212121112121222111221112121111212211111111111111111111", "positions_angstrom": [[1.001, 0.464, 6.138], [1.334, 8.979, 9.442], [0.733, 9.462, 5.512], [10.414, 1.648, 5.797], [1.026, 0.997, 13.029], [9.079, 9.995, 8.475], [3.467, 5.588, 7.35], [7.79, 6.24, 5.15], [2.524, 7.428, 5.525], [0.857, 7.606, 7.463], [3.625, 1.691, 6.602], [9.263, 5.832, 5.733], [8.464, 2.783, 12.827], [2.762, 8.919, 10.282], [6.681, 4.415, 11.846], [6.228, 1.792, 12.161], [8.235, 6.929, 10.953], [1.061, 4.887, 7.7], [3.542, 5.935, 13.595], [0.24, 6.236, 8.093], [2.949, 3.075, 7.088], [9.174, 3.035, 7.83], [0.988, 7.881, 5.861], [9.171, 5.676, 10.474], [2.576, 3.656, 10.979], [4.939, 6.402, 5.202], [7.831, 2.153, 5.772], [1.354, 0.798, 11.487], [10.449, 6.311, 9.661], [4.55, 7.909, 7.282], [4.646, 1.42, 10.219], [6.599, 3.22, 7.83], [0.977, 0.293, 7.744], [2.572, 4.368, 7.963], [7.351, 2.919, 11.694], [0.213, 10.13, 9.02], [1.979, 5.387, 13.438], [7.246, 9.167, 10.367], [10.41, 6.859, 5.14], [5.922, 7.528, 12.135], [3.802, 6.824, 6.317], [7.725, 2.488, 10.148], [9.294, 2.764, 6.206], [8.233, 4.849, 9.418], [5.089, 1.95, 5.934], [6.833, 7.655, 10.81], [2.876, 4.282, 9.527], [7.906, 3.385, 8.807], [1.876, 2.246, 10.889], [3.947, 0.714, 7.835], [2.457, 10.1, 11.373], [9.305, 6.053, 7.357], [0.126, 0.477, 10.419], [6.349, 5.993, 7.312], [2.0, 4.854, 11.878], [4.685, 1.991, 11.732], [7.565, 9.588, 8.806], [6.233, 4.165, 5.375], [0.279, 6.166, 16.131], [6.339, 5.727, 5.705], [6.504, 0.295, 8.58], [4.89, 0.32, 9.062], [10.386, 7.053, 14.768], [2.498, 0.951, 5.69], [7.126, 8.416, 7.787], [6.422, 2.822, 6.243], [9.533, 4.225, 5.48], [9.626, 4.971, 11.797], [5.836, 7.017, 9.634], [3.872, 1.296, 12.898], [4.21, 9.432, 9.598], [5.906, 7.376, 8.017], [4.159, 3.072, 17.549], [9.236, 3.22, 19.588], [9.276, 3.624, 17.673], [8.859, 7.34, 23.314], [5.424, 9.122, 19.598], [1.856, 8.595, 21.73], [2.029, 9.648, 17.724], [1.859, 0.62, 21.924], [3.608, 10.007, 22.213], [5.358, 8.595, 21.732], [7.59, 3.876, 16.339], [0.111, 6.191, 23.737], [3.608, 3.384, 23.684], [8.858, 5.868, 21.928], [0.108, 8.63, 23.686], [5.357, 3.344, 21.728], [7.104, 3.383, 23.684], [7.108, 8.633, 23.689], [3.61, 0.944, 23.738], [3.354, 5.157, 20.139], [6.116, 2.54, 17.768], [3.609, 10.155, 15.185], [3.609, 4.756, 22.213], [0.108, 10.005, 22.216], [6.982, 7.863, 18.941], [3.055, 1.927, 18.912], [0.109, 3.382, 23.682], [7.107, 0.943, 23.743], [1.859, 3.345, 21.728], [3.453, 9.782, 20.108], [10.484, 4.598, 20.107], [3.609, 6.193, 23.74], [5.433, 7.76, 15.914], [8.858, 8.595, 21.732], [5.36, 0.619, 21.924], [0.504, 3.874, 16.163], [2.073, 4.032, 17.453], [5.357, 5.87, 21.925], [0.362, 2.009, 19.499], [7.108, 10.006, 22.218], [9.166, 4.143, 15.162], [1.86, 7.34, 23.312], [6.205, 5.913, 18.85], [9.437, 8.252, 17.781], [8.821, 9.269, 19.368], [8.857, 0.619, 21.929], [7.306, 9.757, 15.801], [5.359, 2.091, 23.312], [5.248, 10.076, 17.836], [8.858, 2.091, 23.313], [5.358, 7.341, 23.314], [7.107, 6.194, 23.738], [0.778, 1.994, 15.762], [3.919, 8.971, 16.635], [8.509, 0.404, 18.281], [0.109, 0.943, 23.738], [1.86, 2.092, 23.311], [1.334, 7.02, 18.945], [4.84, 4.982, 17.573], [2.728, 7.077, 20.141], [7.107, 4.756, 22.213], [0.147, 9.859, 20.057], [0.109, 4.756, 22.212], [8.78, 6.946, 14.5], [7.246, 4.694, 19.999], [7.072, 10.053, 20.189], [1.816, 0.377, 19.305], [1.861, 5.87, 21.921], [0.935, 7.881, 17.154], [3.604, 8.634, 23.683], [8.858, 3.345, 21.729], [6.958, 0.718, 17.131], [0.859, 6.552, 13.568], [2.556, 1.498, 14.6], [4.453, 6.031, 11.587], [7.542, 1.962, 15.743], [6.461, 4.877, 14.99], [4.451, 7.395, 19.128], [5.582, 9.83, 13.558], [3.962, 2.623, 15.752], [4.595, 5.842, 15.582], [4.116, 3.546, 11.579], [8.223, 4.948, 13.378], [7.736, 7.712, 16.34], [7.394, 5.77, 17.336], [1.706, 4.204, 14.491], [0.224, 8.548, 15.311], [9.378, 0.861, 14.364], [3.132, 7.47, 10.866], [2.802, 7.362, 16.432], [1.832, 3.696, 19.507]]}, "run_times": ["melt and quench of 2 cells with the learned potential PET-MAD, 64 runs (163 atoms): 3,443 to 9,035 s each on 4 vCPUs (AMD EPYC, Intel Xeon).", "r²SCAN relaxation in VASP, 128 runs (163 atoms): 1,469 to 5,126 s each on 16 vCPUs (AMD EPYC, Intel Xeon).", "HSE06 single point in VASP, 4 runs (163 atoms): 1,320 to 2,649 s each on 16 vCPUs (AMD EPYC, Intel Xeon)."]}